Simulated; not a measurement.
{"formula": "Sr2ZnIrO6", "space_group": "I4/m", "property": "lattice thermal conductivity", "of": {"temperature_K": 300}, "method": {"name": "the phonons' Boltzmann equation with three-phonon, four-phonon and isotope scattering but none by spins, and wave-like tunnelling between branches, on forces from r²SCAN", "program": "The DFT code, phono3py 4.13 and FourPhonon 1.3, with our own scripts for the force constants", "known_error": "In our tests near 300 K, some in PBEsol, crystals that were too anharmonic for this method or had imaginary modes came out at 0.3 to 4 times the measured value."}, "notes": ["The crystal is taken as perfectly ordered, and any mixing of its elements on one kind of site, as in a solid solution, would usually lower the conductivity, and greatly if their masses differ widely.", "The forces are those of the antiferromagnetic state that was calculated, at 0 K. Heat that the spins carry is left out, and so is their scattering of phonons. That scattering would lower the lattice's part, above all where the spins are disordered. In our test at 300 K, MnF₂, MnO and MnTe, and NiO and Fe₂O₃ with a U, came out at 0.7 to 1.4 times their measured conductivities, but Cr₂O₃ at 3.4 times.", "An element's sites are numbered in the order in which the structure lists them.", "Wavevectors q are in the reciprocal axes of the conventional cell.", "The values leave out spin–orbit coupling.", "The remaining notes are on the crystal's structure and ground state.", "The magnetic orders were compared without spin–orbit coupling, which is strong on Ir, and can change which is lowest.", "r²SCAN can choose the wrong magnetic order, or give one to a crystal that really has none."], "caution": "Some of these results are doubtful; see the notes after them.", "structure": {"cell": {"a": 5.543, "c": 8.038}, "sites": [["Sr", "4d", 0, 0.5, 0.25], ["Zn", "2a", 0, 0, 0], ["Ir", "2b", 0, 0, 0.5], ["O", "4e", 0, 0, 0.2597], ["O", "8h", 0.2147, 0.3015, 0]], "relaxed_in": "r²SCAN", "starting_structure": "a calculated one from the Open Quantum Materials Database"}, "values": {"conductivity_W_per_m_K": null}, "ground_state": {"method": "r²SCAN", "program": "dft", "energy_above_hull_meV_per_atom": 0, "magnetic_order": "antiferromagnetic"}, "notes_on_the_results": {"notes": ["The conductivity isn't settled, since at 300 K the calculated widths of its phonons are on average 8.5% of their frequencies, and we trust this perturbation theory only up to 8%. The fitted force constants give no imaginary phonon.", "The solution itself came to 1.23 W/(m K), as a mean over directions. That and the figures below may be far off, and count as no values. In our tests, crystals that were too anharmonic mostly came out at 0.4 to 0.9 times their measured conductivities, but CuI at 4 times. The force constants were fitted to the forces in 64 randomly displaced supercells, with Born charges found by perturbation theory with PBEsol+U, on the crystal as relaxed in that, with a U of 2.5 eV on Ir.", "By direction, the solution came to 1.11 W/(m K) in the plane of a and b, and 1.47 along c.", "The heat capacity is 2.75 MJ/(m³ K). In displacements as large as classical thermal motion's, the cubic forces are 16% of the harmonic ones. The strongest bonds set that figure, which says little of a loosely held atom. Over all the modes, most of which carry little heat, the phonons' widths are on average 8.5% of their frequencies. Four-phonon collisions make 19% of the scattering of those that carry the heat.", "Half of the heat is carried by phonons below 93 cm⁻¹, and nine tenths below 542, in a spectrum that reaches 759 and whose widest gap runs from 422 to 540. Half is carried by free paths of over 1.4 nm, in modes that hold 6.5% of the heat capacity. Half is carried by phonons that are faster than 2.0 km/s, and half by those that live longer than 0.68 ps. These medians follow whichever modes still carry the heat, so more scattering can raise them.", "By frequency, in steps of 100 cm⁻¹ from zero, the shares of the heat are 53, 27, 5, 5, 1 and 6%, with 4% above 600. By branch, counted from the lowest at each wavevector, the first 6 carry 15, 25, 9, 5, 3 and 3%, and the other 24 together 41%.", "These are the 8 modes with the largest shares of the heat on this mesh of 810 wavevectors, each with its number of equivalent wavevectors, its frequency, speed and lifetime, and their joint share: branch 2 at q = (1/9, 0, 0), ×4, 18 cm⁻¹, 2.7 km/s, 13 ps, 3.5%; branch 3 at q = (0, 0, 1/5), ×2, 46 cm⁻¹, 5.4 km/s, 2.3 ps, 1.6%; branch 2 at q = (1/9, 1/9, 1/5), ×8, 36 cm⁻¹, 3.1 km/s, 1.9 ps, 1.2%; branch 3 at q = (1/9, 0, 0), ×4, 38 cm⁻¹, 5.6 km/s, 0.90 ps, 1.0%; branch 2 at q = (1/9, 1/9, 0), ×4, 30 cm⁻¹, 3.0 km/s, 3.3 ps, 1.0%; branch 1 at q = (1/9, 0, 1/5), ×8, 25 cm⁻¹, 2.8 km/s, 1.6 ps, 0.9%; branch 2 at q = (2/9, 0, 1/5), ×8, 42 cm⁻¹, 2.6 km/s, 2.1 ps, 0.8%; branch 3 at q = (1/9, 0, 1/5), ×8, 53 cm⁻¹, 4.8 km/s, 0.45 ps, 0.8%. The modes nearest Γ also stand for the longer waves that the mesh misses, so their shares, and those of the lowest frequencies, depend on the mesh. The four-phonon rates are sampled at random, so the lifetime and share of a mode that is scattered mostly that way can be far off.", "It would be 21% higher without four-phonon scattering, the same with one isotope of each element, and 2% lower by relaxation times, which treat every collision as resisting the flow. Tunnelling between modes gives 38% of it, or 0.47 W/(m K), which is left out of the shares of the heat above. Our own correction for the longest sound waves, which phono3py's mesh samples poorly, gives 3% of the conductivity. In grains of 100 nm, whose walls scatter every phonon, it is 1.21 W/(m K), or 98% as much. That includes 0.47 W/(m K) of tunnelling, which was calculated again with the walls' scattering added to the modes' widths. Of the heat in those grains, tunnelling aside, half is carried below 95 cm⁻¹ and nine tenths below 547, and the lowest three branches carry 47%. With tunnelling, the conductivity within such a grain is 1.08 W/(m K) along a, 1.08 along b and 1.45 along c. Tunnelling isn't calculated again for the mean values without four-phonon scattering and with one isotope of each element, but is held at 0.47 W/(m K).", "By the fitted force constants, the lowest optical mode at Γ is 44 cm⁻¹, with 92% of its kinetic energy on O (52% on O1 and 40% on O2); and the lowest mode of the waves that double the cell, at q = (1/2, 1/2, 0), is 24 cm⁻¹, with 69% of its kinetic energy on O (35% on O1 and 34% on O2) and 31% on Sr. Under 40 cm⁻¹ the fit can be off by tens of cm⁻¹, and can hide a weak instability. A mode can be low because its atoms are heavy, so these shares needn't show which atom is held most loosely.", "At 300 K its phonons are strongly damped. Heat then also shifts their frequencies, which is left out, and can change the value by a third or more.", "A separate calculation of its harmonic spectrum, by frozen waves, found no imaginary mode at its own wavevectors.", "The remaining notes are on the crystal's structure and ground state.", "Without a U, the gap in r²SCAN of a compound with moments on an open d shell can be several times too narrow."]}, "run_times": {"this_property": ["Drawing of randomly displaced supercells: 2 s on 4 vCPUs (AMD EPYC).", "r²SCAN single point, 68 runs (spin-polarised): from 15 s (60 atoms, 6 k-points) to 65 s (100 atoms, 12 k-points) on 16 vCPUs (AMD EPYC), summing to 41 min.", "PBEsol+U single point, 9 runs (20 atoms, spin-polarised): from 8 s (36 k-points, light settings) to 19 s (36 k-points) on 4 vCPUs (AMD EPYC), summing to 2.1 min.", "PBEsol+U single point (20 atoms, 256 k-points, spin-polarised): 14 s on 16 vCPUs (AMD EPYC).", "PBEsol+U search for the lowest filling of the orbitals, 2 runs (20 atoms, 18 k-points, spin-polarised, light settings): 5 to 9 s each on 4 vCPUs (AMD EPYC).", "PBEsol+U relaxation (20 atoms, 72 k-points, spin-polarised, 5 steps): 18 s on 16 vCPUs (AMD EPYC).", "PBEsol+U single point with band energies, 2 runs (20 atoms, 150 k-points, spin-polarised): 11 s (bands at 12 k-points) and 22 s (bands at 99 k-points) on 16 vCPUs (AMD EPYC).", "PBEsol+U DFPT permittivity and Born charges with their ground state (20 atoms, 150 k-points, further k-points of its own for the field's response, spin-polarised): 73 s on 16 vCPUs (AMD EPYC).", "phono3py and FourPhonon, phonon Boltzmann transport with three-phonon scattering and randomly sampled four-phonon processes, after a fit of force constants to given forces (10 atoms, 810 three-phonon q-points): 4.4 min on 16 vCPUs (AMD EPYC).", "Together these used 13 vCPU-hours."]}}